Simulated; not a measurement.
{"formula": "AgAuO2", "space_group": "P2_1/c", "property": "point defect", "of": {"defect": "interstitial H"}, "method": {"name": "r²SCAN supercell at one k-point, searched from several starting structures in PBEsol, corrected for its size, and set against HSE06's band edges", "program": "VASP 6.6.1, with our DFT code for the band edges and the permittivity, and pydefect 0.10.1 for the correction", "known_error": "Hydrogen's levels were 0.07 eV from measured ones on average in eight semiconductors; formation energies were 0.5 eV off for Schottky and Frenkel pairs, nearly all in halides, and a like calculation of neutral oxygen vacancies was 0.8 eV off."}, "notes": ["Charges from +1 to −1 were calculated, in a supercell of 64 atoms whose images lie 10.3 Å apart. There, at one mean-value k-point, away from Γ, VASP relaxed eleven defect structures with PBEsol, and then, with r²SCAN, the best at each charge that the defect held. A relaxation stops, often at its first step in the second functional, once it is predicted to gain under 4 meV more in the first or 8 meV in the second, and that gain is counted. One that runs out of steps may have up to 50 meV left. The size correction (after Kumagai and Oba) uses a static permittivity of 8.6 to 17.8 by axis.", "Steam and hydrogen's other gaseous compounds are counted only as solids at 0 K, so in a crystal that hydrogen reduces easily the true formation energy is higher.", "Only its likeliest places were calculated, so a lower one may have been missed. Only the nearest neighbours are listed, so longer bonds may be left out.", "The remaining notes are on the crystal's structure and ground state.", "r²SCAN puts Cu's and Ag's filled d levels too high, so such a compound's gap is typically 0.8 to 1.5 eV too narrow, and can close."], "caution": "Some of these results are doubtful; see the notes after them.", "values": {"host_band_gap_eV": 1.81, "stable_charges": [1, 0], "transition_levels": [{"charges": "+1/0", "above_valence_band_eV": 1.73, "below_conduction_band_eV": 0.08, "kind": "shallow donor"}], "formation_energy_with_fermi_level_at_valence_band_top_eV": {"+1": 0.06, "0": 1.79}, "formation_energy_with_fermi_level_in_mid_gap_eV": 0.96, "growth_for_these_energies": {"chemical_potentials_from_elements_at_0_K_eV": {"H": -1.38}, "in_equilibrium_with": ["solid AgAu (structure by analogy)", "solid H₂O from the Materials Project"]}}, "structure": {"cell": {"a": 5.663, "b": 3.852, "c": 5.478, "beta": 104.6}, "sites": [["Ag", "2a", 0, 0, 0], ["Au", "2d", 0.5, 0, 0.5], ["O", "4e", 0.3021, 0.2062, 0.7202]], "relaxed_in": "r²SCAN", "starting_structure": "a calculated one from the Materials Project"}, "ground_state": {"method": "r²SCAN", "program": "our DFT code", "energy_above_hull_meV_per_atom": 0, "magnetic_order": "none"}, "notes_on_the_results": {"notes": ["Aligned by the mean electrostatic potential, HSE06's valence-band top lies 0.76 eV below r²SCAN's, and its conduction-band bottom 0.30 eV above r²SCAN's, whose gap is 0.76 eV with the supercell's settings. These values leave out spin–orbit coupling, which widens the ground state's gap by 0.03 eV. Unless it is said below, a deep level stays put while those edges move, so its depth changes by that edge's shift.", "The level (+1/0) is shallow: no deeper state of its electron was found by a search that began in PBEsol, and a hydrogen-like model with a calculated band mass of 0.73 free-electron masses binds it by roughly 0.082 eV. No negative state was found to be stable in the gap (though the crossing (+1/−1) lies only 0.32 eV inside the conduction band).", "At a charge of +1, it has 1 O at 0.99 Å.", "At a charge of −1 it or the atoms near it can rearrange, but the best such structure that was found misses being stable by 0.73 eV where it comes nearest: it has 3 Ag at 1.82 to 1.87 Å and 1 O at 2.21 Å.", "By these energies the crystal can't form from O₂ at 1000 K and 1 bar (−1.10 eV for O), so the growth that needs the least of that gas is taken, whether or not it is the best. From H₂ gas at 1000 K and 1 bar, whatever else that would form, H⁺ costs −0.61 eV with the Fermi level at the valence-band top.", "These numbers aren't settled, and are only for information. With the Fermi level at the valence-band top, the formation energy came out at 4.33 eV at a charge of −1.", "The remaining notes are on the crystal's structure and ground state.", "Only estimates put some other structures of this formula higher, so one may still be lower. They rest partly on a stored DFT result in VASP's r²SCAN, shifted by a fit to the scale of our DFT code's r²SCAN, and partly on a structure that a learned potential relaxed, and DFT didn't."]}, "run_times": {"this_property": ["Our DFT code, r²SCAN single point (8 atoms, 90 k-points): 6 s on 4 vCPUs (AMD EPYC).", "Our DFT code, HSE06 single point with band energies (8 atoms, 147 k-points, bands at 3 k-points): 68 s on 16 vCPUs (AMD EPYC).", "Our DFT code, r²SCAN single point with band energies (8 atoms, 160 k-points, bands at 4 k-points): 8 s on 4 vCPUs (AMD EPYC).", "Our DFT code, r²SCAN DFPT Γ-point phonons, permittivity and Born charges with their ground state (8 atoms, 210 k-points, further k-points of its own for the field's response): 49 s on 16 vCPUs (AMD EPYC).", "pydefect, finite-size charge corrections, 12 runs: 2 to 3 s each on 4 vCPUs (AMD EPYC), summing to 26 s.", "Its runs, timed or not, include those on the perfect crystal, and any on an element, but not those behind its hull of competing phases."]}}